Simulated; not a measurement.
{"subject": "A step of wet etching: the Si–O bond of Si(CH₃)₃–OSiH₃, attacked in water by water, helped by H₃PO₄, with 3 further water molecules", "context": "The cluster is a free molecule that stands for one site of a low-k organosilicate, with no lattice to hold it. The etchant is met in hot phosphoric acid. Clusters and etchants are crossed systematically, so this needn't be a workable etch, and one step's rate isn't a film's etch rate.", "cluster_smiles": "C[Si:1](C)(C)[O:2][SiH3]", "etchant_smiles": "[OH2:3].OP(O)(O)=O", "numbered_atoms": "1 is the centre, 2 leaves it, and 3 or an atom like it attacks. Protons on N, O, S and halogens are free to move, so the names are of the starting forms.", "total_charge": 0, "method": {"search": "A learned potential (OrbMol-v2), with a correction for the solvent that we fitted to DFT, searched at random for the complexes, intermediates and saddles, with protons passing directly or by way of the other molecules. It kept only paths on which the named etchant breaks the named bond, though a water may bind the centre too, and which leave the cluster's other bonds whole. So an attack by another of the molecules, on another bond or on a capping group may be faster. Most of that search ran on a quicker network that we taught to copy the potential, which then refined the lowest. All structures are closed shells, so no path by way of radicals, or of the solid's own electrons and holes, was searched.", "structures_and_vibrations": "B3LYP-D4 in PySCF, in a C-PCM continuum of water with SMD's radii (but at least 2 Å for metals), then converged the lowest candidates, followed each saddle downhill to both its ends by relaxations in short steps, and gave the vibrations, by differences of its forces. Its basis is def2-SVP on H to F, and def2-TZVP on heavier atoms without the main groups' f functions, with diffuse functions on N, chalcogens and halogens. Every structure, vibration and energy here is from DFT or beyond. ", "energies": "Final energies are single points by PySCF, in the def2-TZVPD basis with density fitting, in SMD's continuum of water at 25 °C, with SMD18's radii for Br and I and at least 2 Å for each metal. Elements past Kr have def2's scalar-relativistic core potentials, and there is no other relativity, no spin–orbit coupling and no counterpoise correction. The second continuum is C-PCM, with 1.2 times the van der Waals radii (1.32 Å for H, and at least 2.4 Å for metals) and no surface tensions. The values in a vacuum are on the same structures. There most ions with two or more negative charges don't bind their last electrons, which only the basis holds in. CCSD(T) is a composite estimate of its basis limit in a vacuum, with ωB97M-V's solvation energy added: Hartree–Fock in quadruple zeta, MP2's correlation extrapolated from triple and quadruple zeta (both by PySCF), and Psi4's DLPNO-CCSD(T) less its local MP2 in triple zeta, with its normal cut-offs, but for a tight one on pairs and looser ones on triples. The bases are jun-cc-pV(n+d)Z for H, B to F and Al to Cl, cc-pwCVnZ for the d block, and aug-cc-pwCVnZ less its highest diffuse shell for the heavier p block, with core potentials from Cu on. The d block's outer cores and the heavier p block's d shells are correlated, and other cores are frozen. On 14 small reactions of ours, the local approximation was 0.014 eV (0.6% of their mean size) from canonical CCSD(T) on average, and at most 0.04 eV (3%), and bound every complex a little too weakly.", "charges_and_bond_orders": "Charges, Wiberg's bond orders (both in intrinsic atomic orbitals) and frontier levels are ωB97M-V's in SMD. Atoms are numbered by their lines in that point's own structure, and angles are in degrees.", "free_energies": "A free energy adds to each method's energy the zero-point and thermal terms of a rigid rotor and harmonic oscillator, with Grimme's free-rotor entropy for soft modes, at 1 mol/L. Each state is the lowest arrangement that was found for it, with no symmetry number or entropy of conformers, so values are for one bond. Changes of conformer and of hydrogen bonds, the moves of protons away from an intermediate's centre or within the reactants' and products' complexes, and a metal's uptake of water are all taken to be fast.", "barriers_and_rates": "The barrier is the largest rise in free energy along the path, from the separate reactants, their complex, or any intermediate that is reached before that rise's top. B3LYP-D4, with estimated thermal terms, judges which minima off the path are so reached. But where such a minimum seemed deep enough to raise the barrier, and its way in lay within about 30 kJ/mol of that top, ωB97M-V at 25 °C settles it for all methods. Every method's barrier is along the path that is lowest by ωB97M-V, which needn't be its own lowest. Rates are Eyring's, with no tunnelling or recrossing. The continuum is that of pure water at 25 °C at every temperature, which is a rough stand-in for a hot or concentrated bath, and its own entropy is counted in the energy. Bringing molecules together costs a gas's entropy here, so a barrier from the separate reactants probably grows too fast with temperature, by roughly 15 kJ/mol in 100 K, and these rates give no reliable activation energy."}, "known_errors": "These calculations missed their check against measurements, in every method. On 31 measured rates of molecules in water, ωB97M-V's barriers are 13 kJ/mol (17%) off on average, which is over a hundredfold in rate. It orders 49 of 53 clearly different pairs of molecules' rates rightly, but its differences are about as far off as the measured ones are large. Against 19 etch rates of Si, Ge and their compounds, each taken as one site's barrier, it's 27 kJ/mol (30%) off, and orders only 16 of 21 clear pairs rightly, so it doesn't predict selectivities. Its 22 activation energies are 30 kJ/mol (51%) too low on average. No molecule tested an oxidation, fluoride's attack on Si, or any bond of Si or Ge but Si–O, and nothing tested HfO₂, ZrO₂, a low-k film or any III–V compound but AlN. For Si–O bonds, ωB97M-V's barriers are 13 kJ/mol (19%) too high on average for four methylsiloxanes with H₃O⁺ and OH⁻, but 30 (30%) too low against six etch rates of silica. Water's own path also runs in such a bath, so a barrier above water's doesn't mean that this etchant slows the step. In our own tests, three new searches in place of the one, with an earlier and less thorough way of following them up, moved 102 barriers by 4 kJ/mol (6%) on average, 13 of them by over 10, and by at most 26. Converging and vibrating the structures again in a triple-zeta basis on every atom moved 21 smaller cases' barriers by 1.2 kJ/mol (1.4%) on average, and by at most 4. The forces leave out the grid's response. Adding it, on a finer grid, moved 34 structures' free energies by 0.3 kJ/mol on average (0.4% of a typical barrier), and by at most 3.", "separate_reactants": {"about": "The zero of every level is the cluster alone at 1 mol/L, and the etchant together with its waters at 1 mol/L, each in the continuum.", "cluster": {"centre": "Si2", "centre's_charge": 1.59, "centre's_neighbours": [{"atoms": "Si2–O5", "group": "O(Si), which leaves", "length_ang": 1.673, "bond_order": 0.7, "charge": -1.01, "hydrogen_bonds_accepted": 0}, {"atoms": "Si2–C1", "group": "CH₃", "length_ang": 1.865, "bond_order": 0.82, "charge": -0.92, "angle_from_the_leaving_atom": 108}, {"atoms": "Si2–C3", "group": "CH₃", "length_ang": 1.862, "bond_order": 0.84, "charge": -0.91, "angle_from_the_leaving_atom": 107}, {"atoms": "Si2–C4", "group": "CH₃", "length_ang": 1.865, "bond_order": 0.82, "charge": -0.92, "angle_from_the_leaving_atom": 108}], "highest_filled_eV": -10.222, "lowest_empty_eV": 1.002}, "etchant_with_its_waters": {"molecules": "H₃PO₄ + 4 H₂O", "highest_filled_eV": -11.133}}, "mechanism": "direct: no adduct of the new group was found to lie on the path", "lowest_path_found": [{"point": "the reactants' complex", "molecules": "Si₂C₃H₁₂O + H₃PO₄ + 4 H₂O", "free_energy_at_25_C_kJ_per_mol": {"ωB97M-V": 20.9, "PBE0-D3(BJ)": 16.2, "r²SCAN-D4": 17.0, "LC-ωPBE-D3(BJ)": 17.2, "ωB97M-V in C-PCM": 24.7}, "energy_without_thermal_terms_by_ωB97M-V_kJ_per_mol": -37.5, "centre": "Si2", "centre's_charge": 1.57, "centre's_neighbours": [{"atoms": "Si2–O5", "group": "O(Si), which leaves", "length_ang": 1.7, "bond_order": 0.66, "charge": -0.98, "hydrogen_bonds_accepted": 1}, {"atoms": "Si2–C1", "group": "CH₃", "length_ang": 1.859, "bond_order": 0.85, "charge": -0.9, "angle_from_the_leaving_atom": 106}, {"atoms": "Si2–C3", "group": "CH₃", "length_ang": 1.863, "bond_order": 0.84, "charge": -0.91, "angle_from_the_leaving_atom": 107}, {"atoms": "Si2–C4", "group": "CH₃", "length_ang": 1.86, "bond_order": 0.84, "charge": -0.91, "angle_from_the_leaving_atom": 108}]}, {"point": "saddle 1", "what": "Between the two ends of its descents, Si2–O7 forms, Si2–O5 breaks, H29 moves from O7 to O15 and H32 moves from O11 to O5.", "unstable_mode_per_cm": "86i", "that_mode_mostly_changes": ["Si2–O5"], "free_energy_at_25_C_kJ_per_mol": {"ωB97M-V": 99.6, "PBE0-D3(BJ)": 102.2, "r²SCAN-D4": 101.8, "LC-ωPBE-D3(BJ)": 100.4, "ωB97M-V in C-PCM": 110.5}, "energy_without_thermal_terms_by_ωB97M-V_kJ_per_mol": 36.3, "centre": "Si2", "centre's_charge": 1.51, "centre's_neighbours": [{"atoms": "Si2–O5", "group": "OH(Si), which leaves", "length_ang": 2.26, "bond_order": 0.22, "charge": -0.88, "hydrogen_bonds_accepted": 0}, {"atoms": "Si2–C1", "group": "CH₃", "length_ang": 1.864, "bond_order": 0.87, "charge": -0.88, "angle_from_the_leaving_atom": 88}, {"atoms": "Si2–C3", "group": "CH₃", "length_ang": 1.866, "bond_order": 0.87, "charge": -0.88, "angle_from_the_leaving_atom": 86}, {"atoms": "Si2–C4", "group": "CH₃", "length_ang": 1.864, "bond_order": 0.87, "charge": -0.88, "angle_from_the_leaving_atom": 88}, {"atoms": "Si2–O7", "group": "OH₂", "length_ang": 1.919, "bond_order": 0.42, "charge": -0.7, "hydrogen_bonds_accepted": 0, "angle_from_the_leaving_atom": 178}], "other_changing_bonds": [{"atoms": "O5–H32", "length_ang": 1.024, "bond_order": 0.65}, {"atoms": "O7–H29", "length_ang": 1.032, "bond_order": 0.64}, {"atoms": "O11–H32", "length_ang": 1.532, "bond_order": 0.18}, {"atoms": "O15–H29", "length_ang": 1.527, "bond_order": 0.19}]}, {"point": "the products' complex", "molecules": "SiC₃H₁₀O + H₃PO₄ + SiH₄O + 3 H₂O", "free_energy_at_25_C_kJ_per_mol": {"ωB97M-V": 31.1, "PBE0-D3(BJ)": 26.1, "r²SCAN-D4": 25.9, "LC-ωPBE-D3(BJ)": 29.4, "ωB97M-V in C-PCM": 31.3}, "energy_without_thermal_terms_by_ωB97M-V_kJ_per_mol": -20.0, "centre": "Si2", "centre's_charge": 1.59, "centre's_neighbours": [{"atoms": "Si2–O5", "group": "OH(Si), which leaves", "length_ang": 5.459, "bond_order": 0, "charge": -0.9, "hydrogen_bonds_accepted": 1}, {"atoms": "Si2–C1", "group": "CH₃", "length_ang": 1.865, "bond_order": 0.83, "charge": -0.91}, {"atoms": "Si2–C3", "group": "CH₃", "length_ang": 1.865, "bond_order": 0.83, "charge": -0.91}, {"atoms": "Si2–C4", "group": "CH₃", "length_ang": 1.862, "bond_order": 0.84, "charge": -0.91}, {"atoms": "Si2–O13", "group": "OH", "length_ang": 1.692, "bond_order": 0.7, "charge": -0.87, "hydrogen_bonds_accepted": 1}], "imaginary_modes_counted_as_real_per_cm": ["53i"]}], "barrier": {"at_25_C_kJ_per_mol": {"ωB97M-V": 99.6, "PBE0-D3(BJ)": 102.2, "r²SCAN-D4": 101.8, "LC-ωPBE-D3(BJ)": 100.4, "ωB97M-V in C-PCM": 110.5}, "range_over_the_methods_kJ_per_mol": 10.9, "that_range_as_percent_of_ωB97M-V's_barrier": 11, "by_ωB97M-V_it_runs": "from the separate reactants to saddle 1", "its_parts_by_ωB97M-V_kJ_per_mol": {"energy_in_a_vacuum": 51.5, "the_continuum": -15.1, "zero_point_energy": 8.7, "thermal_enthalpy": -0.6, "minus_T_times_entropy": 55.2}, "the_same_rise_by_the_structures'_B3LYP-D4_kJ_per_mol": 106.1}, "rates": [{"celsius": 25, "barrier_by_ωB97M-V_kJ_per_mol": 99.6, "log10_of_the_rate_per_second_with_1_mol_per_L_of_etchant": {"ωB97M-V": -4.7, "PBE0-D3(BJ)": -5.1, "r²SCAN-D4": -5.0, "LC-ωPBE-D3(BJ)": -4.8, "ωB97M-V in C-PCM": -6.6}, "log10_of_the_dilute_rate_constant_from_the_separate_reactants_by_ωB97M-V_L_per_mol_s": -4.7}, {"celsius": 80, "barrier_by_ωB97M-V_kJ_per_mol": 110.4, "log10_of_the_rate_per_second_with_1_mol_per_L_of_etchant": {"ωB97M-V": -3.5, "PBE0-D3(BJ)": -3.9, "r²SCAN-D4": -3.8, "LC-ωPBE-D3(BJ)": -3.6, "ωB97M-V in C-PCM": -5.1}}, {"celsius": 160, "barrier_by_ωB97M-V_kJ_per_mol": 126.2, "log10_of_the_rate_per_second_with_1_mol_per_L_of_etchant": {"ωB97M-V": -2.3, "PBE0-D3(BJ)": -2.6, "r²SCAN-D4": -2.5, "LC-ωPBE-D3(BJ)": -2.4, "ωB97M-V in C-PCM": -3.6}}], "net_reaction": {"about": "That bond's reaction with the neutral reagent, between separate molecules in the continuum with no explicit water, each at 1 mol/L but for water, which is pure. Against eight measured equilibria, ωB97M-V's net reactions are 28 kJ/mol (109%) too favourable for the four in which HF replaces a borate's OH, and 6 (47%) off on average for the rest.", "smiles": "C[Si](C)(C)O[SiH3] + O >> C[Si](C)(C)O + O[SiH3]", "free_energy_at_25_C_kJ_per_mol": {"ωB97M-V": 7.7, "PBE0-D3(BJ)": 8.8, "r²SCAN-D4": 7.4, "LC-ωPBE-D3(BJ)": 10.3, "CCSD(T)": 9.7, "ωB97M-V in C-PCM": 8.1}, "energy_without_thermal_terms_by_ωB97M-V_kJ_per_mol": 21.9}, "starts_in_the_search": 11137, "series": ["Si–OSiH₃, with OH or CH₃ on the centre, in which what changes is the number of CH₃ groups on the centre", "Si–OSiH₃, with F or CH₃ on the centre, in which what changes is the number of CH₃ groups on the centre", "Si–OSiH₃, with OSiH₃ or CH₃ on the centre, in which what changes is the number of CH₃ groups on the centre", "Si(CH₃)₂R–OSiH₃, in which what changes is the group R on the centre", "Si(CH₃)₃–OSiH₃ with each etchant"], "structures_ang": {"the separate cluster": ["C 0.764 1.252 1.228", "Si 0.421 -0.185 0.090", "C 1.201 -1.754 0.718", "C 0.972 0.202 -1.650", "O -1.230 -0.450 0.065", "Si -2.669 0.259 -0.264", "H 1.847 1.455 1.278", "H 0.409 1.042 2.251", "H 0.264 2.168 0.873", "H 2.298 -1.651 0.758", "H 0.963 -2.605 0.058", "H 0.844 -1.995 1.733", "H 0.472 1.108 -2.032", "H 0.740 -0.631 -2.334", "H 2.061 0.376 -1.682", "H -2.909 1.408 0.646", "H -3.740 -0.747 -0.069", "H -2.708 0.747 -1.667"], "the reactants' complex": ["C 1.606 -0.786 -1.798", "Si 0.056 0.201 -2.074", "C 0.054 1.049 -3.732", "C -1.481 -0.821 -1.840", "O 0.055 1.415 -0.883", "Si -0.672 2.901 -0.740", "O -2.688 0.285 1.368", "O 1.533 0.826 1.234", "P 0.847 -0.113 2.302", "O -0.253 -0.919 1.690", "O 2.010 -0.939 2.932", "O 0.398 0.771 3.510", "O -1.735 2.144 3.082", "O 2.874 -2.842 1.447", "O 0.367 -3.322 0.527", "H 2.502 -0.152 -1.902", "H 1.672 -1.597 -2.542", "H 1.617 -1.240 -0.796", "H 0.080 0.296 -4.538", "H 0.933 1.704 -3.849", "H -0.853 1.660 -3.874", "H -1.471 -1.335 -0.867", "H -2.385 -0.190 -1.890", "H -1.555 -1.585 -2.632", "H -0.188 3.809 -1.807", "H -0.306 3.436 0.588", "H -2.144 2.758 -0.849", "H -2.852 0.495 0.436", "H -2.205 1.557 2.432", "H 0.974 1.037 0.431", "H -1.828 -0.200 1.380", "H 2.015 -3.123 1.032", "H -0.449 1.335 3.367", "H -2.311 2.185 3.861", "H 3.422 -2.520 0.714", "H 2.401 -1.680 2.334", "H -0.090 -4.022 1.017", "H 0.051 -2.476 0.928"], "saddle 1": ["C 0.111 -1.864 -1.130", "Si -0.897 -1.364 0.357", "C -1.496 -2.716 1.495", "C -1.072 0.425 0.851", "O 1.013 -1.433 1.564", "Si 1.179 -1.509 3.219", "O -2.542 -1.267 -0.626", "O 4.146 1.718 -0.598", "P 2.652 1.155 -0.352", "O 1.900 1.135 -1.651", "O 2.870 -0.146 0.372", "O 1.991 2.185 0.665", "O -0.444 2.139 -2.343", "O 0.137 3.821 -0.250", "O -2.585 0.483 -2.491", "H 0.013 -1.107 -1.923", "H -0.296 -2.811 -1.523", "H 1.176 -2.009 -0.915", "H -2.424 -3.173 1.119", "H -1.710 -2.320 2.502", "H -0.739 -3.508 1.593", "H -1.184 1.052 -0.047", "H -0.222 0.805 1.428", "H -1.986 0.542 1.455", "H 1.080 -2.920 3.657", "H 0.105 -0.722 3.870", "H 2.504 -0.954 3.585", "H -2.896 -2.104 -0.971", "H -2.570 -0.580 -1.396", "H 4.171 2.531 -1.129", "H -0.306 2.577 -3.196", "H 1.744 -0.914 1.070", "H -0.228 3.309 -1.012", "H 0.434 1.716 -2.113", "H -0.589 3.880 0.390", "H 1.296 2.813 0.292", "H -1.780 1.067 -2.449", "H -2.556 0.068 -3.367"], "the products' complex": ["C 0.949 1.109 1.641", "Si 1.546 1.961 0.094", "C 1.927 3.755 0.431", "C 2.996 1.084 -0.676", "O -2.338 -1.457 1.835", "Si -2.983 -0.359 2.893", "O 0.805 -3.715 -3.732", "O -1.119 -2.530 -2.456", "P -0.729 -1.359 -1.495", "O -1.933 -0.916 -0.726", "O -0.123 -0.252 -2.422", "O 0.464 -1.816 -0.591", "O 0.320 1.884 -1.070", "O -0.027 -2.859 1.704", "O -2.227 1.775 -0.207", "H 1.736 1.118 2.415", "H 0.680 0.061 1.438", "H 0.063 1.616 2.054", "H 1.040 4.279 0.824", "H 2.251 4.272 -0.488", "H 2.734 3.847 1.177", "H 2.759 0.027 -0.876", "H 3.286 1.559 -1.628", "H 3.867 1.117 -0.001", "H -4.295 0.135 2.405", "H -3.161 -1.080 4.174", "H -2.081 0.801 3.097", "H 1.043 -3.242 -4.546", "H 1.619 -3.718 -3.202", "H -0.354 -2.975 -2.955", "H -0.213 -3.811 1.671", "H -2.906 2.166 -0.778", "H 0.251 -2.274 0.302", "H -0.612 2.015 -0.749", "H -0.890 -2.427 1.919", "H -2.233 0.812 -0.418", "H -2.221 -1.218 0.872", "H 0.112 0.616 -1.930"]}, "run_times": ["search by a learned potential (OrbMol-v2) plus a model of solvation (38 atoms): 1,750 s on 32 vCPUs (Intel Xeon).", "convergence of saddles, with the descents to their ends, by B3LYP-D4 in C-PCM water, in PySCF, 3 runs (38 atoms): 1,125 to 2,855 s each on 16 vCPUs (AMD EPYC).", "relaxation of the lowest candidates by B3LYP-D4 in C-PCM water, in PySCF, 2 runs (38 atoms): 615 to 890 s each on 16 vCPUs (AMD EPYC).", "vibrations by B3LYP-D4 in C-PCM water, in PySCF, 3 runs (38 atoms): 1,342 to 1,486 s each on 32 vCPUs (AMD EPYC, Intel Xeon).", "search by a learned potential (OrbMol-v2) plus a model of solvation, 3 runs (15 to 20 atoms): 20 to 636 s each on 16 vCPUs (AMD EPYC, Intel Xeon).", "relaxation of the lowest candidates by B3LYP-D4 in C-PCM water, in PySCF, 4 runs (3 to 18 atoms): 17 to 288 s each on 4 vCPUs (AMD EPYC).", "vibrations by B3LYP-D4 in C-PCM water, in PySCF, 2 runs (18 to 20 atoms): 165 to 343 s each on 16 vCPUs (AMD EPYC).", "relaxation of the lowest candidates by B3LYP-D4 in C-PCM water, in PySCF (20 atoms): 182 s on 8 vCPUs (AMD EPYC).", "search by a learned potential (OrbMol-v2) plus a model of solvation, 2 runs (3 to 6 atoms): 10 to 18 s each on 4 vCPUs (AMD EPYC).", "vibrations by B3LYP-D4 in C-PCM water, in PySCF, 3 runs (3 to 15 atoms): 7 to 264 s each on 4 vCPUs (AMD EPYC).", "def2-TZVPD single points in PySCF, in four functionals in SMD water, and in ωB97M-V also in C-PCM and a vacuum, 3 runs (38 atoms): 1,232 to 1,263 s each on 8 vCPUs (AMD EPYC).", "def2-TZVPD single points in PySCF, in four functionals in SMD water, and in ωB97M-V also in C-PCM and a vacuum, 5 runs (3 to 20 atoms): 18 to 464 s each on 4 vCPUs (AMD EPYC, Intel Xeon)."]}